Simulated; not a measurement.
{"formula": "CoPd2F9", "space_group": "C2", "property": "a calculation that gave no result", "of": {"calculation": "a fit to the energies of spin orders", "settings": {"transition": "Curie"}}, "method": {"name": "a fit to the energies of spin orders, for the crystal as relaxed in r²SCAN+U (U = 2.3 eV on Co)", "program": "The DFT code for the ground state"}, "notes": ["Those differ slightly, which adds to the error of any difference between the runs, and can by itself fail a check.", "The remaining notes are on the crystal's structure and ground state.", "r²SCAN+U can choose the wrong magnetic order, or give one to a crystal that really has none.", "With a U, an order of the d orbitals can distort a crystal far more than it really does."], "caution": "The crystal's structure or ground state is in some doubt; see the notes after the results.", "structure": {"cell": {"a": 8.57, "b": 4.865, "c": 7.201, "beta": 90.03}, "sites": [["Co", "2a", 0, 0, 0], ["Pd", "4c", 0.1722, 0.5047, 0.3358], ["F", "2b", 0, 0.6448, 0.5], ["F", "4c", 0.0253, 0.3266, 0.1736], ["F", "4c", 0.1543, 0.8574, 0.8208], ["F", "4c", 0.1619, 0.823, 0.1774], ["F", "4c", 0.171, 0.1743, 0.4986]], "relaxed_in": "r²SCAN+U (U = 2.3 eV on Co)", "starting_structure": "a calculated one, made by putting other elements into a structure from the Materials Project or the Crystallography Open Database and relaxing it with the learned potential PET-OMat"}, "ground_state": {"method": "r²SCAN+U", "program": "dft", "energy_above_hull_meV_per_atom": 67, "magnetic_order": "ferrimagnetic"}, "notes_on_the_results": {"notes": ["The calculation in r²SCAN+U (U = 2.3 eV on Co) gave no ordering temperature. The couplings were to be fitted to the energies of collinear orders. 14 runs were made, in cells of up to 24 atoms, of which 5 are left out, for moments that changed their sizes or directions. The k-meshes have 60 to 120 points. That leaves too few to fix the couplings, so there are no values. Spins that turn over or change size with their order don't follow a Heisenberg model.", "The remaining notes are on the crystal's structure and ground state.", "The crystal's relaxation began in space group P321 with 12 atoms in the primitive cell, and didn't keep that symmetry.", "The gap depends on the magnetic order: on the k-points of the final runs in r²SCAN+U, an order with opposed spins at +5.0 meV per Co has a gap about 0.4 eV wider than the given order's.", "The crystal has moments on Pd, which has no U, and in our tests on such compounds so narrow a gap in r²SCAN+U was typically a seventh of HSE06's."]}, "run_times": {"this_calculation": ["r²SCAN+U single point, 2 runs (12 atoms, 120 k-points, spin-polarised): 40 to 43 s each on 4 vCPUs (AMD EPYC).", "r²SCAN+U single point, 10 runs (spin-polarised): from 12 s (24 atoms, 60 k-points) to 76 s (24 atoms, 72 k-points) on 16 vCPUs (AMD EPYC), summing to 5.4 min.", "r²SCAN+U single point, 2 runs (24 atoms, 60 k-points, spin-polarised): 31 s to 2.0 min each on 16 vCPUs (AMD EPYC).", "Together these used 2.2 vCPU-hours."]}}